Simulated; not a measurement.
{"formula": "Mg4MnO5", "space_group": "C2/m", "property": "band gap", "method": {"name": "HSE06, without phonons or spin–orbit coupling", "program": "dft", "known_error": "We have no test on such salts of divalent manganese, and in our tests on ten ionic halides without moments, to which it gave 4 to 6 eV, HSE06 was 1.1 to 2.6 eV narrower than the measured band gap."}, "notes": ["Whether the gap is direct is judged in the zone of the magnetic cell, which is twice as large as the crystal's primitive cell and folds its bands.", "Excitations within a partly filled d shell can absorb light far below this gap.", "The remaining notes are on the crystal's structure and ground state.", "r²SCAN+U can choose the wrong magnetic order, or give one to a crystal that really has none."], "values": {"band_gap_eV": 4.12, "gap_type": "indirect", "least_direct_gap_eV": 4.29, "sizes_of_the_largest_moments_within_atomic_spheres_μB": {"Mn": 4.22}}, "structure": {"cell": {"a": 10.002, "b": 3.003, "c": 7.392, "beta": 119.58}, "sites": [["Mg", "4i", 0.2003, 0, 0.7976], ["Mg", "4i", 0.401, 0, 0.5989], ["Mn", "2a", 0, 0, 0], ["O", "2c", 0, 0, 0.5], ["O", "4i", 0.2032, 0, 0.3067], ["O", "4i", 0.395, 0, 0.1066]], "relaxed_in": "r²SCAN+U (U = 1.7 eV on Mn)", "starting_structure": "a calculated one from the Alexandria database"}, "ground_state": {"method": "r²SCAN+U", "program": "dft", "energy_above_hull_meV_per_atom": 16, "band_gap_eV": 3.3, "magnetic_order": "antiferromagnetic"}, "run_times": {"this_property": ["HSE06 single point with band energies (20 atoms, 36 k-points, bands at 6 k-points, spin-polarised): 50 s on 16 vCPUs (AMD EPYC)."]}}